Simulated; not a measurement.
{"formula": "HfTiGa2", "space_group": "P4/mmm", "property": "electric field gradients and quadrupole couplings", "method": {"name": "r²SCAN", "program": "dft", "known_error": "In our tests on 74 crystals, none a known magnet or with a U, 83 quadrupole couplings lay typically 10% from the measured ones, but small ones can be far off, and in four salts with nearly degenerate d orbitals Fe's Mössbauer splittings were mostly 1.6 to 3 times too large."}, "notes": ["The gradients are for atoms at rest. Vzz is the tensor's principal value of largest size. A coupling is the size of eQVzz/h, for the isotope's tabulated quadrupole moment Q (Stone, IAEA, INDC(NDS)-0833, 2021).", "Spin–orbit coupling is left out, which can move the gradients at and beside Hf. In our tests it moved some heavy elements' by next to nothing, and Bi's in Bi₂Se₃ by over half.", "The gradients are those of the magnetic state, whose order, uneven filling of the orbitals or slight distortion can give a site a gradient or an asymmetry that the structure's symmetry forbids. Where it makes a site's atoms differ, the largest is given. An NQR line leaves out the hyperfine field of that order, which would split it."], "caution": "Some of these results are doubtful; see the notes after them.", "values": {"sites": {"Hf": {"Vzz_1e21_V_per_m2": 7.16, "asymmetry": 0.06, "isotope": "177Hf", "quadrupole_coupling_size_MHz": 584, "highest_NQR_line_MHz": 125}, "Ti": {"Vzz_1e21_V_per_m2": 3.14, "asymmetry": 0.08, "isotope": "49Ti", "quadrupole_coupling_size_MHz": 18.8, "highest_NQR_line_MHz": 4.02}, "Ga": {"Vzz_1e21_V_per_m2": -9.18, "asymmetry": 0.26, "Vzz_axis": "along c", "isotope": "69Ga", "quadrupole_coupling_size_MHz": 37.9, "highest_NQR_line_MHz": 19.2}}}, "structure": {"cell": {"a": 4.089, "c": 4.026}, "sites": [["Hf", "1a", 0, 0, 0], ["Ti", "1c", 0.5, 0.5, 0], ["Ga", "2e", 0, 0.5, 0.5]], "relaxed_in": "r²SCAN", "starting_structure": "a calculated one from the Alexandria database"}, "ground_state": {"method": "r²SCAN", "program": "dft", "energy_above_hull_meV_per_atom": 89, "magnetic_order": "antiferromagnetic"}, "notes_on_the_results": {"notes": ["By Löwdin's projections, Ga's p orbital along the axis of Vzz holds 0.97 electrons, and the two across it 0.73 each on average. These counts move charge from anions to cations, so they compare only between sites with like neighbours, and to about 0.03 electron. In our tests such counts followed large changes of a gradient, but not always those of about 10%.", "At Hf and Ti, a coarser mesh of k-points may change the gradient by up to a quarter, or by 0.04 × 10²¹ V/m² where it is small.", "The remaining notes are on the crystal's structure and ground state.", "Only some starts reach its moments, and DFT often gives such a metal moments that the real one lacks, so this one's may not be real."]}, "run_times": {"this_property": ["r²SCAN single point with electric field gradients, 2 runs (8 atoms, spin-polarised): 2.0 min (1,440 k-points) and 4.1 min (2,744 k-points) on 16 vCPUs (Intel Xeon).", "r²SCAN single point (8 atoms, 1,536 k-points, spin-polarised): 2.8 min on 16 vCPUs (Intel Xeon).", "Together these used 2.4 vCPU-hours."]}}